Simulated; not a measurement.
{"material": "amorphous SiO₂/largely crystalline HfO₂ with an oxide layer of 75% Tb and 25% Pr", "family": "dipole layers between amorphous silica and largely crystalline hafnia", "design": {"dopant": "Pr", "codopant": "Tb", "share": 75}, "added_cations_1e14_per_cm2": {"Pr": 1.81, "Tb": 5.44}, "method": "Learned potentials made this structure. NEP89 quenched the two films, and PET-MAD relaxed them, and then, with every mass set to 25 u, melted the middle of the stack at 5000 K, held it at 3200 K for 4.5 ps, cooled it to 1400 K in 9 ps and then to 100 K, and relaxed it. r²SCAN in our DFT code at 500 eV (PAW, Γ point, dipole correction) then relaxed it for up to 12 steps, towards 0.12 eV/Å. Atoms tagged 0 stayed where the potentials put them, and those tagged 2 moved as one body. The undoped stacks' and crystalline oxides' values were calculated beforehand in our DFT code, with the same PAW files. A threshold shift is the vacuum step of a blank, which is the same stack with a layer of HfO₂, less this stack's. The learned potential is poor for open 4f shells, so it melted La in place of Pr, and only the DFT relaxation tells the two apart. There Pr is trivalent, with its 4f electrons held in the core, so their levels are left out of the gap. The learned potential is poor for open 4f shells, so it melted Y in place of Tb, and only the DFT relaxation tells the two apart. There Tb is trivalent, with its 4f electrons held in the core, so their levels are left out of the gap.", "check_against_measurements": "This method missed its check: for six elements, differences between mean shifts were 0.32 V off, where 0.25 was allowed and predicting no change gives 0.44. That supports a large change's direction, and not its size. The other quantities are unchecked. No measured shift was compared for Pr. No measured shift was compared for Tb.", "limits": "There is no silicon channel, gate metal or fixed charge, and the layer was put at the interface by hand. The potentials have no explicit long-range electrostatics. PET-MAD's energies favour large dipoles more than r²SCAN's do, so it probably exaggerates differences between layers. The slab's free faces can set its gap. The melt's height is fixed by an assumed volume for each oxide, which the added thickness mostly repeats.", "note": "This is one small glass. Its step scatters from glass to glass by 0.6 to 1.2 V, depending on the layer, so only the mean of many is a prediction. A state's shares are as our DFT code divides it among the atoms, and another division would give other shares.", "caution": "Some of these results are doubtful; see the notes after them.", "zero_of_the_shifts": "The blank only adds HfO₂ to HfO₂, which should shift nothing, yet its vacuum step lies 0.26 ± 0.05 V from that of the stack with no layer, for an unknown cause. So the zero of these shifts is unsure by about that much, and those from the blank were mostly more negative than the measured ones.", "threshold_shift_of_all_cells_V": {"mean": -0.464, "standard_error": 0.074, "cells": 128, "mean_from_the_stack_with_no_layer": -0.199}, "r2SCAN": {"vacuum_step_hafnia_less_silica_eV": -1.009, "slab_gap_eV": 4.519, "highest_filled_state_shares": {"Si": 0.0, "O": 0.95, "Hf": 0.04, "Tb": 0.0, "Pr": 0.0}, "lowest_empty_state_shares": {"Si": 0.03, "O": 0.55, "Hf": 0.29, "Tb": 0.09, "Pr": 0.04}, "threshold_shift_V": -1.013, "largest_force_left_eV_per_angstrom": 0.108, "dopants": {"Pr": {"effective_coordination_number": 5.79, "oxygen_bond_angstrom": 2.425, "share_of_its_oxygens_on_Si": 0.36, "share_of_its_oxygens_on_Hf": 0.73}, "Tb": {"effective_coordination_number": 5.63, "oxygen_bond_angstrom": 2.298, "share_of_its_oxygens_on_Si": 0.5, "share_of_its_oxygens_on_Hf": 0.71}}, "Si_O_Si_bridges": 39, "oxygens_on_one_Si": 18, "O_O_bonds": 0}, "structure_from_the_learned_potentials": {"cell_angstrom": [10.5, 10.5, 29.0], "elements": "Si O Si O Si O Si Si O O O Si O Si O O O Si O O O O Si O Si O O O O Si O O O O O O Si Si Si Si Si O O O O O Si O O O O O O O O O Si O O O Si Si O O O Si O Si O O Si Si O O Hf Hf O O Hf O Hf O O O O Hf Hf O Hf O Hf O O Hf O O O O O Hf O Hf O O O O Hf O O O O Hf O O Hf O O Hf Hf O O Hf O Hf Hf O Hf O O O Hf O O O Hf O O O O O O Hf Hf O Tb O Tb Pr O O O Tb Tb O Pr O O O O O Tb O O Tb", "tags": "01010000111111011111110110011001001011101000011110000010000101001101001012122112212112211222111221112121111122121111221112221212122122122212122211111111111111111111", "positions_angstrom": [[3.743, 9.258, 7.264], [6.288, 3.664, 10.514], [0.996, 9.025, 6.423], [4.838, 1.625, 11.205], [5.669, 6.847, 7.43], [3.729, 0.395, 7.478], [1.188, 6.043, 6.103], [9.689, 3.949, 5.872], [7.506, 9.246, 12.454], [10.312, 0.882, 12.301], [10.097, 3.764, 12.243], [8.717, 1.314, 9.306], [1.189, 7.683, 10.341], [3.801, 4.628, 12.097], [6.398, 7.084, 8.855], [8.195, 6.299, 16.355], [2.343, 0.748, 12.568], [9.773, 6.54, 16.546], [0.295, 4.614, 9.883], [8.695, 0.154, 10.398], [5.224, 5.511, 12.155], [3.982, 3.501, 13.312], [3.985, 4.706, 6.225], [6.418, 1.24, 13.933], [2.615, 9.837, 13.369], [5.349, 4.508, 5.299], [6.988, 3.467, 7.132], [9.037, 2.668, 10.134], [9.965, 8.862, 12.017], [10.188, 5.199, 8.538], [9.614, 4.097, 7.499], [6.743, 9.229, 15.22], [8.946, 6.193, 8.822], [3.477, 3.138, 6.463], [2.543, 5.526, 12.353], [4.702, 2.614, 8.545], [6.642, 4.731, 11.692], [8.563, 9.307, 11.248], [4.891, 2.858, 10.155], [4.295, 1.884, 7.16], [10.411, 3.315, 10.743], [2.595, 9.152, 6.115], [4.532, 5.652, 7.475], [8.241, 4.316, 5.166], [0.747, 9.041, 8.033], [3.74, 3.912, 10.643], [0.752, 7.819, 11.916], [8.258, 8.24, 10.116], [0.189, 6.72, 12.926], [8.18, 1.117, 6.128], [0.695, 7.567, 5.756], [9.844, 1.242, 8.138], [0.072, 10.287, 5.934], [0.232, 5.026, 5.286], [1.527, 10.224, 10.298], [2.716, 5.594, 5.7], [6.854, 4.629, 5.981], [5.634, 1.477, 6.348], [7.288, 1.22, 8.539], [7.249, 4.075, 13.043], [9.772, 1.103, 6.486], [7.053, 0.359, 15.19], [5.046, 8.304, 6.928], [3.22, 8.6, 8.657], [7.521, 5.906, 11.018], [7.754, 6.798, 9.687], [6.85, 6.189, 6.491], [1.704, 8.894, 9.345], [0.929, 5.877, 7.714], [10.278, 2.436, 5.688], [1.133, 0.878, 11.417], [7.044, 1.832, 7.043], [4.634, 6.43, 18.121], [3.186, 3.054, 21.821], [3.264, 9.912, 19.726], [1.937, 6.546, 23.407], [6.04, 4.801, 23.831], [1.808, 2.659, 17.121], [8.427, 9.964, 19.634], [0.791, 4.797, 23.834], [1.938, 3.049, 23.407], [4.161, 1.272, 20.046], [8.435, 3.048, 21.821], [2.004, 5.166, 19.145], [9.407, 2.826, 17.977], [9.849, 8.296, 22.303], [7.187, 3.049, 23.408], [4.517, 8.354, 20.088], [8.529, 3.154, 19.65], [0.793, 8.297, 23.828], [4.6, 8.301, 22.303], [5.714, 10.05, 22.018], [9.648, 4.772, 20.235], [2.321, 7.51, 15.469], [9.538, 9.832, 18.033], [0.793, 1.299, 23.83], [8.434, 6.552, 21.821], [7.438, 8.014, 19.098], [1.649, 0.018, 18.664], [3.237, 6.563, 19.663], [3.234, 4.802, 23.779], [5.623, 4.665, 18.379], [0.463, 6.545, 22.018], [4.166, 10.276, 17.807], [4.224, 7.8, 15.263], [9.761, 8.361, 20.218], [5.529, 1.357, 18.284], [6.482, 1.004, 16.553], [0.465, 3.049, 22.017], [3.184, 10.048, 21.82], [5.738, 4.611, 16.179], [9.85, 4.797, 22.304], [10.047, 6.859, 18.124], [4.296, 3.108, 17.881], [7.321, 4.988, 15.003], [9.27, 1.298, 20.203], [8.484, 1.302, 23.779], [1.936, 10.047, 23.404], [0.594, 8.704, 18.537], [7.38, 6.756, 13.96], [6.606, 10.448, 19.096], [9.85, 1.299, 22.303], [6.042, 1.299, 23.833], [7.186, 6.55, 23.406], [4.58, 1.487, 13.219], [3.235, 8.299, 23.778], [8.679, 6.569, 19.685], [3.234, 1.301, 23.772], [4.459, 4.774, 20.126], [8.481, 4.8, 23.776], [4.6, 4.8, 22.304], [2.002, 9.655, 14.855], [8.485, 8.3, 23.779], [8.434, 10.05, 21.822], [10.467, 3.303, 16.436], [5.714, 3.049, 22.019], [3.185, 6.549, 21.821], [6.043, 8.302, 23.83], [4.233, 9.928, 13.318], [0.461, 10.048, 22.017], [8.604, 3.536, 15.319], [4.602, 1.299, 22.302], [7.188, 10.049, 23.408], [5.714, 6.551, 22.016], [3.63, 3.708, 15.75], [8.652, 0.343, 14.843], [2.699, 3.225, 19.483], [5.782, 8.425, 17.544], [1.98, 8.211, 19.932], [3.725, 1.607, 15.127], [2.111, 8.114, 17.279], [0.962, 4.832, 13.626], [8.788, 8.546, 14.228], [7.427, 5.176, 19.003], [5.531, 7.903, 13.36], [0.515, 2.75, 14.606], [10.386, 7.743, 15.63], [6.607, 2.838, 19.095], [2.098, 8.495, 12.618], [2.496, 5.524, 15.204], [2.441, 0.547, 16.572], [0.103, 5.235, 16.078], [1.187, 2.298, 10.631], [9.068, 2.196, 13.531]]}, "structure_after_r2SCAN": {"cell_angstrom": [10.5, 10.5, 29.0], "elements": "Si O Si O Si O Si Si O O O Si O Si O O O Si O O O O Si O Si O O O O Si O O O O O O Si Si Si Si Si O O O O O Si O O O O O O O O O Si O O O Si Si O O O Si O Si O O Si Si O O Hf Hf O O Hf O Hf O O O O Hf Hf O Hf O Hf O O Hf O O O O O Hf O Hf O O O O Hf O O O O Hf O O Hf O O Hf Hf O O Hf O Hf Hf O Hf O O O Hf O O O Hf O O O O O O Hf Hf O Tb O Tb Pr O O O Tb Tb O Pr O O O O O Tb O O Tb", "tags": "01010000111111011111110110011001001011101000011110000010000101001101001012122112212112211222111221112121111122121111221112221212122122122212122211111111111111111111", "positions_angstrom": [[3.743, 9.258, 7.264], [6.34, 3.761, 10.412], [0.996, 9.025, 6.423], [4.997, 1.646, 11.122], [5.669, 6.847, 7.43], [3.729, 0.395, 7.478], [1.188, 6.043, 6.103], [9.689, 3.949, 5.872], [7.597, 9.217, 12.445], [10.442, 0.861, 12.216], [10.247, 3.71, 12.228], [8.721, 1.331, 9.308], [1.216, 7.656, 10.316], [3.859, 4.652, 12.023], [6.398, 7.084, 8.855], [8.649, 6.552, 15.884], [2.471, 0.747, 12.507], [10.173, 6.571, 16.378], [0.323, 4.619, 9.869], [8.693, 0.197, 10.424], [5.256, 5.585, 12.064], [4.149, 3.514, 13.192], [3.985, 4.706, 6.225], [6.691, 1.198, 13.776], [2.792, 9.83, 13.274], [5.349, 4.508, 5.299], [6.988, 3.467, 7.132], [9.09, 2.676, 10.134], [10.035, 8.863, 11.952], [10.188, 5.199, 8.538], [9.614, 4.097, 7.499], [6.918, 9.204, 15.141], [8.946, 6.193, 8.822], [3.477, 3.138, 6.463], [2.573, 5.515, 12.265], [4.702, 2.614, 8.545], [6.68, 4.793, 11.622], [8.623, 9.317, 11.225], [4.963, 2.901, 10.112], [4.295, 1.884, 7.16], [10.496, 3.291, 10.707], [2.595, 9.152, 6.115], [4.532, 5.652, 7.475], [8.241, 4.316, 5.166], [0.747, 9.041, 8.033], [3.792, 3.924, 10.583], [0.822, 7.83, 11.899], [8.291, 8.301, 10.041], [0.242, 6.775, 12.964], [8.18, 1.117, 6.128], [0.695, 7.567, 5.756], [9.844, 1.242, 8.138], [0.072, 10.287, 5.934], [0.232, 5.026, 5.286], [1.614, 10.214, 10.25], [2.716, 5.594, 5.7], [6.854, 4.629, 5.981], [5.634, 1.477, 6.348], [7.288, 1.22, 8.539], [7.276, 4.083, 12.946], [9.772, 1.103, 6.486], [7.282, 0.309, 15.065], [5.046, 8.304, 6.928], [3.22, 8.6, 8.657], [7.567, 5.991, 11.012], [7.777, 6.849, 9.662], [6.85, 6.189, 6.491], [1.719, 8.872, 9.329], [0.929, 5.877, 7.714], [10.278, 2.436, 5.688], [1.267, 0.88, 11.355], [7.044, 1.832, 7.043], [4.935, 6.379, 17.893], [3.415, 3.026, 21.573], [3.467, 9.894, 19.489], [2.166, 6.518, 23.16], [6.269, 4.772, 23.583], [2.073, 2.772, 17.054], [8.654, 9.907, 19.384], [1.02, 4.768, 23.586], [2.167, 3.02, 23.16], [4.394, 1.238, 19.824], [8.664, 3.019, 21.574], [2.185, 5.172, 18.958], [9.522, 2.661, 17.678], [10.078, 8.268, 22.055], [7.416, 3.02, 23.16], [4.732, 8.361, 19.78], [8.771, 3.083, 19.408], [1.022, 8.268, 23.58], [4.829, 8.272, 22.055], [5.943, 10.022, 21.77], [9.857, 4.707, 19.989], [2.673, 7.467, 15.519], [9.772, 9.723, 17.806], [1.021, 1.27, 23.582], [8.663, 6.523, 21.573], [7.669, 7.961, 18.88], [1.866, -0.105, 18.343], [3.409, 6.602, 19.336], [3.462, 4.774, 23.532], [5.895, 4.642, 18.191], [0.692, 6.516, 21.77], [4.366, 10.319, 17.56], [4.55, 7.807, 15.204], [9.991, 8.316, 19.977], [5.768, 1.348, 18.098], [6.736, 1.073, 16.367], [0.694, 3.02, 21.769], [3.413, 10.019, 21.572], [6.041, 4.623, 15.995], [10.079, 4.768, 22.056], [10.296, 6.761, 17.974], [4.583, 3.1, 17.667], [7.572, 5.049, 14.799], [9.53, 1.248, 19.955], [8.713, 1.274, 23.531], [2.165, 10.018, 23.157], [0.834, 8.604, 18.363], [7.498, 6.744, 13.727], [6.838, 10.394, 18.83], [10.079, 1.271, 22.056], [6.271, 1.27, 23.585], [7.415, 6.521, 23.158], [4.826, 1.485, 13.124], [3.463, 8.27, 23.53], [8.882, 6.515, 19.459], [3.463, 1.272, 23.525], [4.679, 4.78, 19.886], [8.71, 4.771, 23.528], [4.829, 4.772, 22.056], [2.341, 9.604, 14.812], [8.714, 8.271, 23.532], [8.663, 10.022, 21.574], [10.731, 3.303, 16.345], [5.942, 3.021, 21.771], [3.414, 6.521, 21.573], [6.272, 8.273, 23.582], [4.409, 9.937, 13.132], [0.69, 10.019, 21.77], [8.983, 3.737, 15.064], [4.831, 1.27, 22.054], [7.417, 10.021, 23.161], [5.942, 6.522, 21.768], [3.942, 3.782, 15.585], [8.882, 0.241, 14.748], [2.976, 3.258, 19.293], [5.938, 8.443, 17.376], [2.161, 8.254, 19.851], [4.004, 1.654, 14.98], [2.578, 7.671, 17.447], [1.041, 4.842, 13.602], [8.97, 8.401, 14.212], [7.775, 5.127, 18.546], [5.686, 7.926, 13.205], [0.751, 2.56, 14.61], [10.925, 7.836, 15.674], [6.824, 2.818, 18.985], [2.186, 8.523, 12.534], [2.786, 5.567, 15.014], [2.612, 0.696, 16.375], [0.451, 5.239, 15.936], [1.28, 2.289, 10.544], [9.216, 2.11, 13.486]]}, "notes_on_the_results": {"known_limit": "Where our DFT code holds a lanthanide's 4f shell in the core, it uses pslibrary's PAW files with an added f projector. That projector was set by agreement with VASP, so a repeat in VASP isn't wholly independent. "}, "run_times": ["melt and quench of 2 cells with the learned potential PET-MAD, 64 runs (164 atoms): 2,642 to 5,636 s each on 4 vCPUs (AMD EPYC, Intel Xeon).", "r²SCAN relaxation in our DFT code, 128 runs (164 atoms): 145 to 1,518 s each on 16 vCPUs (AMD EPYC, Intel Xeon).", "HSE06 single point in our DFT code, 4 runs (164 atoms): 459 to 726 s each on 16 vCPUs (AMD EPYC)."]}